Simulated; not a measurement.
{"formula": "Fe4Co4Ni5", "space_group": "I4/m", "property": "magnetic ground state among collinear orders", "method": {"name": "r²SCAN", "program": "dft", "known_error": "On metals of V to Ni other than oxides and halides in our tests, it told rightly whether a magnet has a net moment or is an antiferromagnet in 82 of 96, made strong magnets' net moments 14% too large on average, and gave moments to 13 of 22 that have no magnetic order. Its competing phases and elements may have used any of our builds. Put on one zero, their energies agreed within 0.13 meV per atom in nine of ten, but about one magnetic run in fifty ended in another state."}, "notes": ["The moments are spins alone, and a site's is that within a sphere whose radius is about 0.4 of its atom's shortest bond.", "A label such as Ni1 counts that element's sites, in the structure's order.", "Moments that are too large can reverse the polarisation's sign, as they do in iron.", "r²SCAN puts the magnetic metals Cr, Fe and Co too low in energy beside many of their compounds, so one that has been made can seem unstable, most of all where that element is among its competing phases.", "In our tests r²SCAN made most magnetic metals' net moments too large, a few by over half. A weak moment can be several times too large, and even a large one may not be real."], "caution": "Some of these results are doubtful; see the notes after them.", "structure": {"cell": {"a": 8.97, "c": 3.563}, "sites": [["Fe", "8h", 0.1448, 0.2307, 0], ["Co", "8h", 0.0815, 0.6097, 0], ["Ni", "2a", 0, 0, 0], ["Ni", "8h", 0.3113, 0.4569, 0]], "relaxed_in": "r²SCAN", "starting_structure": "a calculated one from the Alexandria database"}, "values": {"magnetic_order": "ferromagnetic", "kind_of_order_is_decided_in_this_method": true, "net_moment_μB_per_formula_unit": 22.49, "magnetisation_T": 1.83, "site_moments_μB": {"Fe": 3.04, "Co": 1.9, "Ni1": 0.83, "Ni2": 0.8}, "spin_polarisation_at_fermi_level_percent": -52, "list_of_orders": [{"order": "parallel spins", "energy_meV_per_magnetic_atom": 0}, {"order": "spins opposed in none of the Co–Co pairs at 2.46 Å, none of the Co–Fe pairs at 2.47 Å, none of the Co–Co pairs at 2.48 Å and all of the Co–Fe pairs at 2.58 Å", "energy_meV_per_magnetic_atom": 121}, {"order": "spins opposed in none of the Co–Co pairs at 2.46 Å, none of the Co–Fe pairs at 2.47 Å, all of the Co–Co pairs at 2.48 Å and none of the Co–Fe pairs at 2.58 Å", "energy_meV_per_magnetic_atom": 162}, {"order": "spins opposed in all of the Co–Co pairs at 2.46 Å, half of the Co–Fe pairs at 2.47 Å, half of the Co–Co pairs at 2.48 Å and half of the Co–Fe pairs at 2.58 Å", "energy_meV_per_magnetic_atom": 184}, {"order": "Co opposed to Fe (spins opposed in none of the Co–Co pairs at 2.46 Å, all of the Co–Fe pairs at 2.47 Å, none of the Co–Co pairs at 2.48 Å and all of the Co–Fe pairs at 2.58 Å) (1.3 μB on Co)", "energy_meV_per_magnetic_atom": 190}]}, "ground_state": {"method": "r²SCAN", "program": "dft", "energy_above_hull_meV_per_atom": 82}, "notes_on_the_results": {"notes": ["By their coarse meshes of k-points, the list's energies can be several meV off.", "The polarisation is averaged over about 0.1 eV, and is negative since it favours the minority spin.", "This is the lowest state found from 13 collinear starts. The list's distances and energies, per Fe or Co or Ni atom, are from rougher runs with fewer k-points, on the structure relaxed from parallel spins. With the two compared states relaxed and with the full k-points, the best other state lies 110 meV per Fe or Co or Ni atom higher. The list leaves out further states, from +173 up."]}}